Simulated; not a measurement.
{"material": "amorphous Si₉₅Zr₅ oxynitride with 40% N", "nominal_atomic_percent": {"N": 25.0, "O": 37.5, "Si": 35.63, "Zr": 1.88}, "how_its_cells_were_made": "The learned potential PET-MAD-S 1.6 cooled 6 melts of about 104 atoms (starting temperature 3800 to 4100 K) at 84 to 90 K/ps, with its pressure corrected to DFT's, to 45% of their starting temperature, and then to 300 K in a few ps. VASP, in r²SCAN+rVV10 without spin, then relaxed each glass's atoms and volume at 0 K. Springs kept the hot anions from pairing. So fast a quench leaves more disorder than a real glass has, and the composition may really crystallise or unmix.", "cell": "Number 5 of 6. One cell's values scatter about the glass's.", "atoms_in_the_cell": {"N": 26, "O": 39, "Si": 37, "Zr": 2}, "structure": {"method": "A learned potential's quench, last relaxed in r²SCAN+rVV10 by our DFT code.", "cubic_cell_side_angstrom": 11.071, "positions_angstrom": {"N": [[1.46, 4.99, 7.11], [5.36, 7.79, 7.37], [0.72, 6.9, 5.41], [3.25, 9.52, 8.93], [7.16, 8.69, 9.19], [10.99, 6.47, 3.04], [7.42, 0.2, 7.79], [2.97, 7.37, 6.96], [10.28, 6.03, 8.58], [7.68, 6.18, 10.01], [3.05, 3.75, 9.12], [0.19, 3.0, 8.78], [5.26, 5.62, 2.52], [4.26, 7.77, 1.97], [1.32, 5.25, 10.05], [7.52, 3.75, 3.01], [5.53, 3.57, 4.48], [8.87, 2.07, 1.13], [4.64, 4.97, 6.89], [9.61, 1.34, 9.53], [0.96, 7.87, 8.56], [7.77, 6.36, 7.3], [0.92, 0.07, 8.27], [4.92, 2.51, 7.22], [10.43, 0.18, 5.95], [8.38, 4.03, 9.03]], "O": [[4.09, 0.11, 4.12], [2.58, 3.05, 0.62], [8.73, 0.06, 4.06], [3.53, 0.85, 10.43], [2.15, 9.42, 4.26], [7.75, 10.99, 10.66], [5.34, 6.84, 10.7], [6.24, 1.25, 3.12], [6.84, 8.35, 0.86], [6.89, 5.87, 4.67], [7.6, 2.17, 5.31], [0.8, 9.28, 1.95], [0.35, 0.28, 3.46], [5.89, 9.75, 2.83], [2.64, 6.09, 3.42], [9.44, 4.85, 1.38], [1.19, 9.68, 10.55], [2.15, 0.36, 5.87], [4.04, 9.9, 6.38], [0.9, 2.37, 6.4], [7.85, 8.84, 6.53], [7.06, 4.04, 0.51], [5.65, 4.2, 9.43], [0.93, 4.34, 4.5], [6.31, 10.89, 5.32], [1.99, 0.34, 1.42], [5.47, 10.85, 9.16], [10.22, 10.86, 0.63], [4.72, 9.81, 0.34], [10.0, 2.4, 4.44], [3.5, 5.4, 0.52], [10.79, 6.93, 0.23], [4.57, 6.96, 4.87], [9.29, 2.48, 7.09], [3.05, 3.37, 5.4], [0.96, 1.33, 10.66], [8.98, 4.58, 5.61], [10.58, 9.0, 4.16], [9.03, 7.11, 4.94]], "Si": [[4.69, 6.33, 1.03], [6.3, 4.83, 3.57], [4.14, 10.47, 10.07], [1.35, 6.79, 7.06], [0.78, 0.73, 6.64], [3.89, 8.68, 7.56], [7.11, 4.53, 10.06], [8.69, 5.73, 8.65], [7.05, 7.92, 7.59], [4.15, 6.7, 3.34], [0.27, 6.59, 9.69], [6.83, 7.56, 10.47], [9.51, 2.83, 8.66], [1.19, 5.87, 4.08], [3.08, 10.42, 5.11], [9.08, 0.86, 0.05], [6.78, 2.53, 3.93], [1.56, 3.75, 5.88], [10.15, 0.77, 4.34], [1.37, 4.22, 8.64], [10.41, 6.08, 1.52], [4.56, 3.87, 8.29], [0.22, 1.34, 9.26], [2.37, 1.47, 0.33], [1.47, 9.52, 8.97], [8.29, 3.53, 1.48], [2.68, 4.38, 10.7], [5.68, 10.99, 3.81], [0.71, 10.46, 0.82], [4.58, 3.58, 5.86], [7.16, 10.44, 9.27], [0.75, 9.77, 3.47], [5.43, 8.94, 1.52], [4.44, 6.6, 6.47], [8.15, 5.97, 5.68], [10.49, 7.43, 4.45], [9.02, 2.97, 5.61]], "Zr": [[8.41, 10.62, 6.02], [5.57, 0.57, 7.11]]}}, "density": {"method": "The volume that VASP's r²SCAN+rVV10 gave after the learned potential's quench.", "known_error": "It was 4% from the measured density (root mean square) in 45 oxide glasses and dense films.", "g_per_cm3": 2.7}, "thermal_conductivity": {"method": "Calculated by the harmonic theory of Allen and Feldman, in r²SCAN+rVV10 without spin, by our plane-wave PAW DFT code. That relaxed the cell's atoms again at its volume, to 0.003 eV/Å, and found its force constants by perturbation theory, at 500 eV and Γ. They were interpolated to 4×4×4 wavevectors, with the long-ranged forces of the Born charges. A mode's diffusivity sums its couplings to the others by the heat flux, and we gave that sum's delta function a Gaussian's standard deviation of 1.6 meV, which is four spacings of the lower half of the modes. The modes have Bose–Einstein statistics, and the structure is frozen at every temperature. Anharmonicity, the long free paths of sound waves, any electrons' heat and a film's interfaces are left out.", "known_error": "It usually reads low, and it failed its check on films. For about 55 bulk oxide glasses at room temperature, it gave a median 0.8 of the measured value, and 0.65 to 1.1 for eight in ten. About a quarter of those were measured as diffusivities, which we multiplied by our own heat capacities. For 19 oxide and nitride films the median was 0.8 too, but that range was 0.5 to 1.6, and it predicted the changes between one laboratory's films no better than assuming none. In–Zn and In–Ga–Zn oxides read 0.45 to 0.75, and no oxide of Hf or Zr could be checked. Other temperatures are nearly unchecked, and the cold values can be much lower still, as Si₃N₄'s was at 100 K.", "at_300_k_w_per_m_k": 1.06, "along_x_y_and_z_at_300_k_w_per_m_k": [1.06, 1.02, 1.09], "by_temperature_w_per_m_k": {"100 K": 0.455, "150 K": 0.681, "200 K": 0.845, "250 K": 0.966, "300 K": 1.06, "400 K": 1.18, "500 K": 1.26, "600 K": 1.31}}, "dielectric_response": {"method": "Perturbation theory in r²SCAN+rVV10 by our DFT code, on a shifted 2×2×2 mesh, with the ions' part from the harmonic modes at Γ. One soft mode can dominate that part in a cell.", "known_error": "These weren't themselves checked against measurements. In 356 oxide cells both constants were a median 2% above those of a method in VASP, whose static constant erred by about 25% against measured oxides. That one was 1.6 to 1.8 times too high for five of nine films with much La or Zr, and only 0.4 to 0.6 of the four highest measured constants, those of Nb₂O₅, SrTa₂O₆, LaLuO₃ and a bismuth borate.", "electronic_dielectric_constant": 2.98, "static_dielectric_constant": 6.18, "mean_born_charges_e": {"N": -2.23, "O": -1.82, "Si": 3.26, "Zr": 4.16}}, "run_times": ["r²SCAN+rVV10 relaxation, perturbation theory with a field and Allen–Feldman sums in our DFT code (104 atoms): 434 s on 16 vCPUs (AMD EPYC)."]}